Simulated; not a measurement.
{"material": "amorphous Sc₂Si₂O₇ on 4H-SiC", "family": "amorphous insulators on GaN and silicon carbide", "design": {"channel": "4H-SiC", "host": "Si", "guest": "Sc", "share": 0.5, "nitrogen": 0}, "what": "one periodic stack of amorphous Sc₂Si₂O₇ and 4H-SiC(0001), with two interfaces", "formula": "Sc18C120H24O75Si138", "method": "Quenched from the melt with the learned potential PET-MAD, and partly relaxed in r²SCAN with the channel's inner planes held. The barriers use this stack's line-up, HSE06 edges for the channel, and dielectric-dependent PBE0 edges for the vibrating glass. The channel is two mirrored halves, whose backs are capped with hydrogen and face each other across a gap.", "check_against_measurements": {"summary": "Barriers for holes were compared with 18 photoemission values from three groups, mostly of simple oxides on GaN. A change of insulator within one group's values was 0.63 eV off, against 1.03 eV for predicting no change, but among the metal oxides alone it was hardly better than predicting no change. Barriers for electrons failed the same check (1.6 eV off, no better than no change), and oxynitrides, the interface's own dipole and the other properties are unchecked.", "properties": {"barrier for holes": {"bar": "missed, with an error in a change of 0.63 eV, where 0.5 was allowed and predicting no change gives 1.03", "least_change_taken_as_resolved": "0.65 eV"}}, "failed": {"barrier for electrons": "an error in a change of 1.63 eV, against a bar of 0.50 and 1.60 for predicting no change"}}, "known_limit": "Against 12 measured cases on GaN and SiC, ten of this method's conduction edges were within about 0.8 eV, as often high as low. MgO's was about 3 eV too low, and that of an oxide of Al and Ti 1.5 eV too high. So a change in the barrier for electrons between insulators was no better than predicting none.", "caveats": ["By our own rule, a cell is partly crystallised if its cations' strongest Bragg peak is over half a perfect crystal's. Glassy ones have 0.15 to 0.4 of it, and some lie between.", "The hybrid's gaps of these glasses can miss those of real films by about 2 eV either way. Silica's is 9.9 eV against a measured 8.9 (Afanas'ev and Stesmans, 2000), and MgO's barriers on GaN are 2.3 eV for holes and 0.1 for electrons, against a measured 1.2 and 2.8 (Supardan and colleagues, 2019)."], "against_photoemission": "This very pair wasn't compared. In the check's SiO₂ on 4H-SiC, the insulator's conduction edge over the channel's valence edge is 0.13 eV above one group's measured value, and the barrier for holes is 0.88 eV above one group's measured value. This design may miss by another amount.", "quench_ps": 13.8, "partly_crystallised": false, "strongest_bragg_peak_of_the_cations": 0.204, "barriers_ev": {"electrons": 1.632, "holes": 2.691}, "r2scan_gap_at_one_k_point_ev": 2.603, "largest_force_left_ev_angstrom": 0.042, "structure_from_learned_potential": {"lattice_angstrom": [[9.228, 5.328, 0.0], [-9.228, 5.328, 0.0], [0.0, 0.0, 44.57]], "sites_fractional": [["Si", 0.9998, 0.5062, 0.6141], ["Si", 0.1693, 0.8366, 0.6134], ["Si", 0.9995, 0.9996, 0.6142], ["Si", 0.1671, 0.332, 0.6133], ["Si", 0.3284, 0.6645, 0.6151], ["Si", 0.3334, 0.1689, 0.615], ["Si", 0.498, 0.5035, 0.6159], ["Si", 0.6687, 0.8358, 0.6151], ["Si", 0.4983, 0.0023, 0.6178], ["Si", 0.6664, 0.3332, 0.6176], ["Si", 0.8326, 0.6692, 0.6146], ["Si", 0.8387, 0.1736, 0.6156], ["C", 0.1669, 0.6688, 0.5996], ["C", 0.335, 0.0025, 0.6006], ["C", 0.1653, 0.1655, 0.6003], ["C", 0.3311, 0.5005, 0.6005], ["C", 0.4985, 0.8332, 0.6032], ["C", 0.5017, 0.3367, 0.6019], ["C", 0.6662, 0.6685, 0.6007], ["C", 0.8343, 0.0043, 0.6009], ["C", 0.6679, 0.1674, 0.6026], ["C", 0.831, 0.501, 0.6017], ["C", 0.0007, 0.8341, 0.6003], ["C", 0.002, 0.3388, 0.6007], ["Si", 0.1668, 0.6668, 0.5578], ["Si", 0.334, 0.0007, 0.5585], ["Si", 0.1663, 0.166, 0.5581], ["Si", 0.333, 0.5003, 0.5583], ["Si", 0.4997, 0.8335, 0.5593], ["Si", 0.5009, 0.3341, 0.5592], ["Si", 0.6664, 0.6667, 0.5585], ["Si", 0.8333, 0.0009, 0.5585], ["Si", 0.6665, 0.1666, 0.5594], ["Si", 0.8322, 0.4999, 0.5588], ["Si", 0.0001, 0.8335, 0.5581], ["Si", 0.0001, 0.3343, 0.5582], ["C", 0.1667, 0.5, 0.5444], ["C", 0.3333, 0.8333, 0.5444], ["C", 0.1667, 1.0, 0.5444], ["C", 0.3333, 0.3333, 0.5444], ["C", 0.5, 0.6667, 0.5444], ["C", 0.5, 0.1667, 0.5444], ["C", 0.6667, 0.5, 0.5444], ["C", 0.8333, 0.8333, 0.5444], ["C", 0.6667, 1.0, 0.5444], ["C", 0.8333, 0.3333, 0.5444], ["C", 0.0, 0.6667, 0.5444], ["C", 0.0, 0.1667, 0.5444], ["Si", 0.1667, 0.5, 0.5019], ["Si", 0.3333, 0.8333, 0.5019], ["Si", 0.1667, 1.0, 0.5019], ["Si", 0.3333, 0.3333, 0.5019], ["Si", 0.5, 0.6667, 0.5019], ["Si", 0.5, 0.1667, 0.5019], ["Si", 0.6667, 0.5, 0.5019], ["Si", 0.8333, 0.8333, 0.5019], ["Si", 0.6667, 1.0, 0.5019], ["Si", 0.8333, 0.3333, 0.5019], ["Si", 0.0, 0.6667, 0.5019], ["Si", 0.0, 0.1667, 0.5019], ["C", 0.1667, 0.6667, 0.4877], ["C", 0.3333, 0.0, 0.4877], ["C", 0.1667, 0.1667, 0.4877], ["C", 0.3333, 0.5, 0.4877], ["C", 0.5, 0.8333, 0.4877], ["C", 0.5, 0.3333, 0.4877], ["C", 0.6667, 0.6667, 0.4877], ["C", 0.8333, 0.0, 0.4877], ["C", 0.6667, 0.1667, 0.4877], ["C", 0.8333, 0.5, 0.4877], ["C", 0.0, 0.8333, 0.4877], ["C", 0.0, 0.3333, 0.4877], ["Si", 0.1667, 0.6667, 0.4454], ["Si", 0.3333, 0.0, 0.4454], ["Si", 0.1667, 0.1667, 0.4454], ["Si", 0.3333, 0.5, 0.4454], ["Si", 0.5, 0.8333, 0.4454], ["Si", 0.5, 0.3333, 0.4454], ["Si", 0.6667, 0.6667, 0.4454], ["Si", 0.8333, 0.0, 0.4454], ["Si", 0.6667, 0.1667, 0.4454], ["Si", 0.8333, 0.5, 0.4454], ["Si", 0.0, 0.8333, 0.4454], ["Si", 0.0, 0.3333, 0.4454], ["C", 1.0, 0.5, 0.4314], ["C", 0.1667, 0.8333, 0.4314], ["C", 0.0, 0.0, 0.4314], ["C", 0.1667, 0.3333, 0.4314], ["C", 0.3333, 0.6667, 0.4314], ["C", 0.3333, 0.1667, 0.4314], ["C", 0.5, 0.5, 0.4314], ["C", 0.6667, 0.8333, 0.4314], ["C", 0.5, 1.0, 0.4314], ["C", 0.6667, 0.3333, 0.4314], ["C", 0.8333, 0.6667, 0.4314], ["C", 0.8333, 0.1667, 0.4314], ["Si", 1.0, 0.5, 0.3889], ["Si", 0.1667, 0.8333, 0.3889], ["Si", 0.0, 0.0, 0.3889], ["Si", 0.1667, 0.3333, 0.3889], ["Si", 0.3333, 0.6667, 0.3889], ["Si", 0.3333, 0.1667, 0.3889], ["Si", 0.5, 0.5, 0.3889], ["Si", 0.6667, 0.8333, 0.3889], ["Si", 0.5, 1.0, 0.3889], ["Si", 0.6667, 0.3333, 0.3889], ["Si", 0.8333, 0.6667, 0.3889], ["Si", 0.8333, 0.1667, 0.3889], ["C", 0.1667, 0.6667, 0.3747], ["C", 0.3333, 0.0, 0.3747], ["C", 0.1667, 0.1667, 0.3747], ["C", 0.3333, 0.5, 0.3747], ["C", 0.5, 0.8333, 0.3747], ["C", 0.5, 0.3333, 0.3747], ["C", 0.6667, 0.6667, 0.3747], ["C", 0.8333, 0.0, 0.3747], ["C", 0.6667, 0.1667, 0.3747], ["C", 0.8333, 0.5, 0.3747], ["C", 0.0, 0.8333, 0.3747], ["C", 0.0, 0.3333, 0.3747], ["H", 0.1667, 0.6667, 0.3507], ["H", 0.3333, 0.0, 0.3507], ["H", 0.1667, 0.1667, 0.3507], ["H", 0.3333, 0.5, 0.3507], ["H", 0.5, 0.8333, 0.3507], ["H", 0.5, 0.3333, 0.3507], ["H", 0.6667, 0.6667, 0.3507], ["H", 0.8333, 0.0, 0.3507], ["H", 0.6667, 0.1667, 0.3507], ["H", 0.8333, 0.5, 0.3507], ["H", 0.0, 0.8333, 0.3507], ["H", 0.0, 0.3333, 0.3507], ["Si", 0.9984, 0.5023, 0.0017], ["Si", 0.1617, 0.8318, 0.9998], ["Si", 0.9963, 0.9992, 0.9985], ["Si", 0.1617, 0.3379, 0.9989], ["Si", 0.3381, 0.6674, 0.001], ["Si", 0.3316, 0.1667, 0.9988], ["Si", 0.5009, 0.4997, 0.0005], ["Si", 0.6667, 0.8353, 0.0011], ["Si", 0.4993, 0.0016, 0.0003], ["Si", 0.6653, 0.3321, 0.9995], ["Si", 0.8282, 0.6665, 0.0021], ["Si", 0.8321, 0.1683, 0.0009], ["C", 0.1684, 0.6681, 0.0138], ["C", 0.3302, 0.9988, 0.0137], ["C", 0.1635, 0.1692, 0.0118], ["C", 0.3312, 0.4975, 0.0138], ["C", 0.5004, 0.8357, 0.0144], ["C", 0.499, 0.3316, 0.0139], ["C", 0.6635, 0.668, 0.0154], ["C", 0.8336, 0.0017, 0.0142], ["C", 0.6655, 0.1675, 0.0143], ["C", 0.8308, 0.4996, 0.0144], ["C", 0.9974, 0.8345, 0.0141], ["C", 0.9986, 0.3354, 0.0147], ["Si", 0.1674, 0.6673, 0.0565], ["Si", 0.3328, 0.9999, 0.0562], ["Si", 0.1661, 0.1674, 0.0556], ["Si", 0.3325, 0.4989, 0.0565], ["Si", 0.5, 0.8338, 0.0567], ["Si", 0.4998, 0.3326, 0.0562], ["Si", 0.666, 0.6669, 0.0571], ["Si", 0.8337, 0.0003, 0.0565], ["Si", 0.6662, 0.1669, 0.0566], ["Si", 0.8325, 0.4994, 0.0568], ["Si", 0.9998, 0.8342, 0.0565], ["Si", 0.0001, 0.3336, 0.0568], ["C", 0.1667, 0.5, 0.0705], ["C", 0.3333, 0.8333, 0.0705], ["C", 0.1667, 1.0, 0.0705], ["C", 0.3333, 0.3333, 0.0705], ["C", 0.5, 0.6667, 0.0705], ["C", 0.5, 0.1667, 0.0705], ["C", 0.6667, 0.5, 0.0705], ["C", 0.8333, 0.8333, 0.0705], ["C", 0.6667, 1.0, 0.0705], ["C", 0.8333, 0.3333, 0.0705], ["C", 0.0, 0.6667, 0.0705], ["C", 0.0, 0.1667, 0.0705], ["Si", 0.1667, 0.5, 0.113], ["Si", 0.3333, 0.8333, 0.113], ["Si", 0.1667, 1.0, 0.113], ["Si", 0.3333, 0.3333, 0.113], ["Si", 0.5, 0.6667, 0.113], ["Si", 0.5, 0.1667, 0.113], ["Si", 0.6667, 0.5, 0.113], ["Si", 0.8333, 0.8333, 0.113], ["Si", 0.6667, 1.0, 0.113], ["Si", 0.8333, 0.3333, 0.113], ["Si", 0.0, 0.6667, 0.113], ["Si", 0.0, 0.1667, 0.113], ["C", 0.1667, 0.6667, 0.1271], ["C", 0.3333, 0.0, 0.1271], ["C", 0.1667, 0.1667, 0.1271], ["C", 0.3333, 0.5, 0.1271], ["C", 0.5, 0.8333, 0.1271], ["C", 0.5, 0.3333, 0.1271], ["C", 0.6667, 0.6667, 0.1271], ["C", 0.8333, 0.0, 0.1271], ["C", 0.6667, 0.1667, 0.1271], ["C", 0.8333, 0.5, 0.1271], ["C", 0.0, 0.8333, 0.1271], ["C", 0.0, 0.3333, 0.1271], ["Si", 0.1667, 0.6667, 0.1695], ["Si", 0.3333, 0.0, 0.1695], ["Si", 0.1667, 0.1667, 0.1695], ["Si", 0.3333, 0.5, 0.1695], ["Si", 0.5, 0.8333, 0.1695], ["Si", 0.5, 0.3333, 0.1695], ["Si", 0.6667, 0.6667, 0.1695], ["Si", 0.8333, 0.0, 0.1695], ["Si", 0.6667, 0.1667, 0.1695], ["Si", 0.8333, 0.5, 0.1695], ["Si", 0.0, 0.8333, 0.1695], ["Si", 0.0, 0.3333, 0.1695], ["C", 1.0, 0.5, 0.1835], ["C", 0.1667, 0.8333, 0.1835], ["C", 0.0, 0.0, 0.1835], ["C", 0.1667, 0.3333, 0.1835], ["C", 0.3333, 0.6667, 0.1835], ["C", 0.3333, 0.1667, 0.1835], ["C", 0.5, 0.5, 0.1835], ["C", 0.6667, 0.8333, 0.1835], ["C", 0.5, 1.0, 0.1835], ["C", 0.6667, 0.3333, 0.1835], ["C", 0.8333, 0.6667, 0.1835], ["C", 0.8333, 0.1667, 0.1835], ["Si", 1.0, 0.5, 0.226], ["Si", 0.1667, 0.8333, 0.226], ["Si", 0.0, 0.0, 0.226], ["Si", 0.1667, 0.3333, 0.226], ["Si", 0.3333, 0.6667, 0.226], ["Si", 0.3333, 0.1667, 0.226], ["Si", 0.5, 0.5, 0.226], ["Si", 0.6667, 0.8333, 0.226], ["Si", 0.5, 1.0, 0.226], ["Si", 0.6667, 0.3333, 0.226], ["Si", 0.8333, 0.6667, 0.226], ["Si", 0.8333, 0.1667, 0.226], ["C", 0.1667, 0.6667, 0.2401], ["C", 0.3333, 0.0, 0.2401], ["C", 0.1667, 0.1667, 0.2401], ["C", 0.3333, 0.5, 0.2401], ["C", 0.5, 0.8333, 0.2401], ["C", 0.5, 0.3333, 0.2401], ["C", 0.6667, 0.6667, 0.2401], ["C", 0.8333, 0.0, 0.2401], ["C", 0.6667, 0.1667, 0.2401], ["C", 0.8333, 0.5, 0.2401], ["C", 0.0, 0.8333, 0.2401], ["C", 0.0, 0.3333, 0.2401], ["H", 0.1667, 0.6667, 0.2641], ["H", 0.3333, 0.0, 0.2641], ["H", 0.1667, 0.1667, 0.2641], ["H", 0.3333, 0.5, 0.2641], ["H", 0.5, 0.8333, 0.2641], ["H", 0.5, 0.3333, 0.2641], ["H", 0.6667, 0.6667, 0.2641], ["H", 0.8333, 0.0, 0.2641], ["H", 0.6667, 0.1667, 0.2641], ["H", 0.8333, 0.5, 0.2641], ["H", 0.0, 0.8333, 0.2641], ["H", 0.0, 0.3333, 0.2641], ["Sc", 0.7563, 0.5014, 0.8726], ["O", 0.8363, 0.6919, 0.6515], ["O", 0.1535, 0.5488, 0.8181], ["O", 0.3271, 0.1671, 0.6509], ["O", 0.6576, 0.2896, 0.7798], ["Sc", 0.232, 0.5424, 0.7786], ["Si", 0.4429, 0.4851, 0.8818], ["O", 0.003, 0.5058, 0.9647], ["O", 0.0896, 0.1204, 0.8991], ["O", 0.4862, 0.1044, 0.9107], ["O", 0.7658, 0.8031, 0.9125], ["O", 0.9675, 0.4998, 0.8646], ["Si", 0.0843, 0.4572, 0.9413], ["O", 0.3922, 0.515, 0.9147], ["O", 0.0708, 0.1548, 0.8085], ["O", 0.4748, 0.6616, 0.7124], ["Si", 0.5063, 0.3847, 0.7208], ["O", 0.1627, 0.0735, 0.7598], ["O", 0.2939, 0.1154, 0.8664], ["O", 0.5377, 0.2448, 0.7159], ["O", 0.8885, 0.578, 0.7227], ["O", 0.824, 0.8356, 0.701], ["O", 0.6773, 0.3308, 0.6539], ["O", 0.1369, 0.3519, 0.9601], ["O", 0.9001, 0.8377, 0.8031], ["Sc", 0.3511, 0.5035, 0.6837], ["O", 0.1085, 0.8004, 0.7509], ["O", 0.2017, 0.5911, 0.9209], ["O", 0.8359, 0.1754, 0.9645], ["O", 0.8744, 0.2004, 0.6525], ["O", 0.0923, 0.4113, 0.6934], ["Sc", 0.3245, 0.9993, 0.9396], ["Si", 0.961, 0.8068, 0.8329], ["Si", 0.0224, 0.2627, 0.6729], ["O", 0.923, 0.0923, 0.7586], ["Sc", 0.7922, 0.9358, 0.7899], ["O", 0.4099, 0.7109, 0.7672], ["Si", 0.6605, 0.0536, 0.8245], ["O", 0.024, 0.9486, 0.8561], ["O", 0.554, 0.4238, 0.8932], ["Sc", 0.1235, 0.2174, 0.8508], ["O", 0.4875, 0.0052, 0.6538], ["Sc", 0.7949, 0.0, 0.7196], ["O", 0.5676, 0.4811, 0.751], ["O", 0.3276, 0.1558, 0.9626], ["Sc", 0.9729, 0.1388, 0.9331], ["O", 0.8166, 0.659, 0.9657], ["O", 0.5278, 0.0284, 0.8453], ["Sc", 0.5846, 0.1201, 0.753], ["Sc", 0.7359, 0.6462, 0.7306], ["Sc", 0.9989, 0.3201, 0.7326], ["O", 0.5029, 0.0093, 0.9634], ["Sc", 0.6695, 0.1662, 0.9334], ["O", 0.7913, 0.238, 0.7229], ["Si", 0.2287, 0.976, 0.7451], ["O", 0.6325, 0.3533, 0.839], ["O", 0.6449, 0.0136, 0.7888], ["O", 0.6696, 0.3316, 0.9619], ["O", 0.8189, 0.6945, 0.8531], ["Sc", 0.7477, 0.3819, 0.6953], ["O", 0.081, 0.5341, 0.7502], ["Si", 0.8364, 0.8351, 0.6649], ["Si", 0.9124, 0.3402, 0.881], ["Si", 0.3702, 0.6406, 0.9292], ["O", 0.5411, 0.6394, 0.8656], ["Si", 0.0934, 0.1646, 0.7729], ["O", 0.974, 0.3428, 0.9165], ["O", 0.3575, 0.6587, 0.965], ["O", 0.9678, 0.247, 0.8646], ["O", 0.1733, 0.82, 0.6503], ["O", 0.6955, 0.8422, 0.6518], ["Si", 0.1459, 0.0174, 0.8838], ["O", 0.3519, 0.3495, 0.7086], ["O", 0.01, 0.5327, 0.6513], ["O", 0.148, 0.8278, 0.963], ["O", 0.6899, 0.8062, 0.7527], ["O", 0.9861, 0.9948, 0.9611], ["O", 0.7338, 0.9544, 0.8354], ["O", 0.8411, 0.5896, 0.9125], ["Si", 0.0594, 0.6553, 0.7314], ["O", 0.1432, 0.9054, 0.9082], ["Si", 0.5228, 0.7727, 0.74], ["O", 0.7791, 0.2286, 0.8252], ["Sc", 0.9556, 0.7776, 0.9337], ["O", 0.2936, 0.6505, 0.6529], ["O", 0.5168, 0.5034, 0.9647], ["Si", 0.7297, 0.3411, 0.8115], ["O", 0.071, 0.7432, 0.8326], ["O", 0.3786, 0.0191, 0.7612], ["O", 0.6422, 0.4987, 0.6984], ["O", 0.7539, 0.0335, 0.9175], ["O", 0.9801, 0.9782, 0.6511], ["Sc", 0.3985, 0.0914, 0.681], ["Sc", 0.7225, 0.8091, 0.8664], ["O", 0.4801, 0.5187, 0.6512], ["Si", 0.0277, 0.5728, 0.83], ["O", 0.2439, 0.9952, 0.7095], ["Sc", 0.653, 0.4892, 0.938], ["O", 0.1615, 0.3344, 0.7629], ["O", 0.879, 0.4998, 0.8105], ["O", 0.9793, 0.1494, 0.7004], ["O", 0.7452, 0.2922, 0.89], ["O", 0.67, 0.8407, 0.9647], ["O", 0.1627, 0.3181, 0.6505], ["Sc", 0.5041, 0.1726, 0.8679], ["O", 0.5043, 0.7935, 0.9175], ["Si", 0.1569, 0.6726, 0.6652], ["Si", 0.6725, 0.8665, 0.9293], ["O", 0.5817, 0.9401, 0.7281], ["O", 0.3077, 0.3837, 0.8614], ["O", 0.1567, 0.6898, 0.7008]]}, "structure_after_r2scan": {"lattice_angstrom": [[9.228, 5.328, 0.0], [-9.228, 5.328, 0.0], [0.0, 0.0, 44.57]], "sites_fractional": [["Si", 0.0002, 0.5042, 0.6139], ["Si", 0.1694, 0.8344, 0.6133], ["Si", 0.9997, 0.9974, 0.6139], ["Si", 0.1671, 0.3304, 0.6132], ["Si", 0.3296, 0.6631, 0.6146], ["Si", 0.3336, 0.167, 0.6149], ["Si", 0.4991, 0.5014, 0.6154], ["Si", 0.6691, 0.834, 0.6149], ["Si", 0.4989, 0.0009, 0.6174], ["Si", 0.6673, 0.3315, 0.617], ["Si", 0.8332, 0.6675, 0.6141], ["Si", 0.8387, 0.1709, 0.6154], ["C", 0.1675, 0.6671, 0.5995], ["C", 0.3348, 0.0009, 0.6006], ["C", 0.1655, 0.1644, 0.6004], ["C", 0.3316, 0.4989, 0.6006], ["C", 0.4993, 0.8321, 0.6031], ["C", 0.5022, 0.3348, 0.6018], ["C", 0.6666, 0.667, 0.6005], ["C", 0.8344, 0.0026, 0.6007], ["C", 0.6685, 0.1657, 0.6023], ["C", 0.8318, 0.4996, 0.6015], ["C", 0.0016, 0.8326, 0.6001], ["C", 0.0022, 0.337, 0.6008], ["Si", 0.1669, 0.6666, 0.5578], ["Si", 0.3339, 0.0003, 0.5586], ["Si", 0.1663, 0.1658, 0.5582], ["Si", 0.3329, 0.4998, 0.5583], ["Si", 0.4998, 0.8332, 0.5593], ["Si", 0.5009, 0.3337, 0.5591], ["Si", 0.6664, 0.6664, 0.5584], ["Si", 0.8332, 0.0006, 0.5585], ["Si", 0.6667, 0.1661, 0.5593], ["Si", 0.8324, 0.4997, 0.5587], ["Si", 0.0005, 0.8333, 0.5581], ["Si", 0.0002, 0.3341, 0.5583], ["C", 0.1667, 0.5, 0.5444], ["C", 0.3333, 0.8333, 0.5444], ["C", 0.1667, 1.0, 0.5444], ["C", 0.3333, 0.3333, 0.5444], ["C", 0.5, 0.6667, 0.5444], ["C", 0.5, 0.1667, 0.5444], ["C", 0.6667, 0.5, 0.5444], ["C", 0.8333, 0.8333, 0.5444], ["C", 0.6667, 1.0, 0.5444], ["C", 0.8333, 0.3333, 0.5444], ["C", 0.0, 0.6667, 0.5444], ["C", 0.0, 0.1667, 0.5444], ["Si", 0.1667, 0.5, 0.5019], ["Si", 0.3333, 0.8333, 0.5019], ["Si", 0.1667, 1.0, 0.5019], ["Si", 0.3333, 0.3333, 0.5019], ["Si", 0.5, 0.6667, 0.5019], ["Si", 0.5, 0.1667, 0.5019], ["Si", 0.6667, 0.5, 0.5019], ["Si", 0.8333, 0.8333, 0.5019], ["Si", 0.6667, 1.0, 0.5019], ["Si", 0.8333, 0.3333, 0.5019], ["Si", 0.0, 0.6667, 0.5019], ["Si", 0.0, 0.1667, 0.5019], ["C", 0.1667, 0.6667, 0.4877], ["C", 0.3333, 0.0, 0.4877], ["C", 0.1667, 0.1667, 0.4877], ["C", 0.3333, 0.5, 0.4877], ["C", 0.5, 0.8333, 0.4877], ["C", 0.5, 0.3333, 0.4877], ["C", 0.6667, 0.6667, 0.4877], ["C", 0.8333, 0.0, 0.4877], ["C", 0.6667, 0.1667, 0.4877], ["C", 0.8333, 0.5, 0.4877], ["C", 0.0, 0.8333, 0.4877], ["C", 0.0, 0.3333, 0.4877], ["Si", 0.1667, 0.6667, 0.4454], ["Si", 0.3333, 0.0, 0.4454], ["Si", 0.1667, 0.1667, 0.4454], ["Si", 0.3333, 0.5, 0.4454], ["Si", 0.5, 0.8333, 0.4454], ["Si", 0.5, 0.3333, 0.4454], ["Si", 0.6667, 0.6667, 0.4454], ["Si", 0.8333, 0.0, 0.4454], ["Si", 0.6667, 0.1667, 0.4454], ["Si", 0.8333, 0.5, 0.4454], ["Si", 0.0, 0.8333, 0.4454], ["Si", 0.0, 0.3333, 0.4454], ["C", 1.0, 0.5, 0.4314], ["C", 0.1667, 0.8333, 0.4314], ["C", 0.0, 0.0, 0.4314], ["C", 0.1667, 0.3333, 0.4314], ["C", 0.3333, 0.6667, 0.4314], ["C", 0.3333, 0.1667, 0.4314], ["C", 0.5, 0.5, 0.4314], ["C", 0.6667, 0.8333, 0.4314], ["C", 0.5, 1.0, 0.4314], ["C", 0.6667, 0.3333, 0.4314], ["C", 0.8333, 0.6667, 0.4314], ["C", 0.8333, 0.1667, 0.4314], ["Si", 1.0, 0.5, 0.3889], ["Si", 0.1667, 0.8333, 0.3889], ["Si", 0.0, 0.0, 0.3889], ["Si", 0.1667, 0.3333, 0.3889], ["Si", 0.3333, 0.6667, 0.3889], ["Si", 0.3333, 0.1667, 0.3889], ["Si", 0.5, 0.5, 0.3889], ["Si", 0.6667, 0.8333, 0.3889], ["Si", 0.5, 1.0, 0.3889], ["Si", 0.6667, 0.3333, 0.3889], ["Si", 0.8333, 0.6667, 0.3889], ["Si", 0.8333, 0.1667, 0.3889], ["C", 0.1667, 0.6667, 0.3747], ["C", 0.3333, 0.0, 0.3747], ["C", 0.1667, 0.1667, 0.3747], ["C", 0.3333, 0.5, 0.3747], ["C", 0.5, 0.8333, 0.3747], ["C", 0.5, 0.3333, 0.3747], ["C", 0.6667, 0.6667, 0.3747], ["C", 0.8333, 0.0, 0.3747], ["C", 0.6667, 0.1667, 0.3747], ["C", 0.8333, 0.5, 0.3747], ["C", 0.0, 0.8333, 0.3747], ["C", 0.0, 0.3333, 0.3747], ["H", 0.1667, 0.6667, 0.3507], ["H", 0.3333, 0.0, 0.3507], ["H", 0.1667, 0.1667, 0.3507], ["H", 0.3333, 0.5, 0.3507], ["H", 0.5, 0.8333, 0.3507], ["H", 0.5, 0.3333, 0.3507], ["H", 0.6667, 0.6667, 0.3507], ["H", 0.8333, 0.0, 0.3507], ["H", 0.6667, 0.1667, 0.3507], ["H", 0.8333, 0.5, 0.3507], ["H", 0.0, 0.8333, 0.3507], ["H", 0.0, 0.3333, 0.3507], ["Si", 0.9991, 0.5006, 0.0012], ["Si", 0.1626, 0.8306, 0.9998], ["Si", 0.9969, 0.9978, 0.9986], ["Si", 0.1631, 0.3368, 0.9992], ["Si", 0.3386, 0.6662, 0.001], ["Si", 0.3322, 0.1661, 0.9986], ["Si", 0.5017, 0.499, 0.0003], ["Si", 0.6673, 0.8342, 0.001], ["Si", 0.4995, 0.0002, 0.0], ["Si", 0.6656, 0.3308, 0.9993], ["Si", 0.829, 0.6653, 0.002], ["Si", 0.8327, 0.1671, 0.0005], ["C", 0.1687, 0.6666, 0.0136], ["C", 0.3309, 0.9983, 0.0136], ["C", 0.1644, 0.1683, 0.0118], ["C", 0.3324, 0.4971, 0.0139], ["C", 0.5008, 0.8347, 0.0143], ["C", 0.4995, 0.3309, 0.0137], ["C", 0.6646, 0.6674, 0.0152], ["C", 0.8339, 0.0007, 0.0141], ["C", 0.6659, 0.1662, 0.014], ["C", 0.8317, 0.4985, 0.0141], ["C", 0.9981, 0.8331, 0.014], ["C", 0.9989, 0.3342, 0.0146], ["Si", 0.1674, 0.6669, 0.0564], ["Si", 0.3329, 0.9997, 0.0561], ["Si", 0.1662, 0.1672, 0.0556], ["Si", 0.3328, 0.4987, 0.0564], ["Si", 0.5001, 0.8338, 0.0566], ["Si", 0.4999, 0.3324, 0.0561], ["Si", 0.6661, 0.6669, 0.0569], ["Si", 0.8337, 0.0, 0.0564], ["Si", 0.6663, 0.1667, 0.0564], ["Si", 0.8326, 0.4991, 0.0566], ["Si", 0.9997, 0.8338, 0.0564], ["Si", 1.0, 0.3333, 0.0567], ["C", 0.1667, 0.5, 0.0705], ["C", 0.3333, 0.8333, 0.0705], ["C", 0.1667, 1.0, 0.0705], ["C", 0.3333, 0.3333, 0.0705], ["C", 0.5, 0.6667, 0.0705], ["C", 0.5, 0.1667, 0.0705], ["C", 0.6667, 0.5, 0.0705], ["C", 0.8333, 0.8333, 0.0705], ["C", 0.6667, 1.0, 0.0705], ["C", 0.8333, 0.3333, 0.0705], ["C", 0.0, 0.6667, 0.0705], ["C", 0.0, 0.1667, 0.0705], ["Si", 0.1667, 0.5, 0.113], ["Si", 0.3333, 0.8333, 0.113], ["Si", 0.1667, 1.0, 0.113], ["Si", 0.3333, 0.3333, 0.113], ["Si", 0.5, 0.6667, 0.113], ["Si", 0.5, 0.1667, 0.113], ["Si", 0.6667, 0.5, 0.113], ["Si", 0.8333, 0.8333, 0.113], ["Si", 0.6667, 1.0, 0.113], ["Si", 0.8333, 0.3333, 0.113], ["Si", 0.0, 0.6667, 0.113], ["Si", 0.0, 0.1667, 0.113], ["C", 0.1667, 0.6667, 0.1271], ["C", 0.3333, 0.0, 0.1271], ["C", 0.1667, 0.1667, 0.1271], ["C", 0.3333, 0.5, 0.1271], ["C", 0.5, 0.8333, 0.1271], ["C", 0.5, 0.3333, 0.1271], ["C", 0.6667, 0.6667, 0.1271], ["C", 0.8333, 0.0, 0.1271], ["C", 0.6667, 0.1667, 0.1271], ["C", 0.8333, 0.5, 0.1271], ["C", 0.0, 0.8333, 0.1271], ["C", 0.0, 0.3333, 0.1271], ["Si", 0.1667, 0.6667, 0.1695], ["Si", 0.3333, 0.0, 0.1695], ["Si", 0.1667, 0.1667, 0.1695], ["Si", 0.3333, 0.5, 0.1695], ["Si", 0.5, 0.8333, 0.1695], ["Si", 0.5, 0.3333, 0.1695], ["Si", 0.6667, 0.6667, 0.1695], ["Si", 0.8333, 0.0, 0.1695], ["Si", 0.6667, 0.1667, 0.1695], ["Si", 0.8333, 0.5, 0.1695], ["Si", 0.0, 0.8333, 0.1695], ["Si", 0.0, 0.3333, 0.1695], ["C", 1.0, 0.5, 0.1835], ["C", 0.1667, 0.8333, 0.1835], ["C", 0.0, 0.0, 0.1835], ["C", 0.1667, 0.3333, 0.1835], ["C", 0.3333, 0.6667, 0.1835], ["C", 0.3333, 0.1667, 0.1835], ["C", 0.5, 0.5, 0.1835], ["C", 0.6667, 0.8333, 0.1835], ["C", 0.5, 1.0, 0.1835], ["C", 0.6667, 0.3333, 0.1835], ["C", 0.8333, 0.6667, 0.1835], ["C", 0.8333, 0.1667, 0.1835], ["Si", 1.0, 0.5, 0.226], ["Si", 0.1667, 0.8333, 0.226], ["Si", 0.0, 0.0, 0.226], ["Si", 0.1667, 0.3333, 0.226], ["Si", 0.3333, 0.6667, 0.226], ["Si", 0.3333, 0.1667, 0.226], ["Si", 0.5, 0.5, 0.226], ["Si", 0.6667, 0.8333, 0.226], ["Si", 0.5, 1.0, 0.226], ["Si", 0.6667, 0.3333, 0.226], ["Si", 0.8333, 0.6667, 0.226], ["Si", 0.8333, 0.1667, 0.226], ["C", 0.1667, 0.6667, 0.2401], ["C", 0.3333, 0.0, 0.2401], ["C", 0.1667, 0.1667, 0.2401], ["C", 0.3333, 0.5, 0.2401], ["C", 0.5, 0.8333, 0.2401], ["C", 0.5, 0.3333, 0.2401], ["C", 0.6667, 0.6667, 0.2401], ["C", 0.8333, 0.0, 0.2401], ["C", 0.6667, 0.1667, 0.2401], ["C", 0.8333, 0.5, 0.2401], ["C", 0.0, 0.8333, 0.2401], ["C", 0.0, 0.3333, 0.2401], ["H", 0.1667, 0.6667, 0.2641], ["H", 0.3333, 0.0, 0.2641], ["H", 0.1667, 0.1667, 0.2641], ["H", 0.3333, 0.5, 0.2641], ["H", 0.5, 0.8333, 0.2641], ["H", 0.5, 0.3333, 0.2641], ["H", 0.6667, 0.6667, 0.2641], ["H", 0.8333, 0.0, 0.2641], ["H", 0.6667, 0.1667, 0.2641], ["H", 0.8333, 0.5, 0.2641], ["H", 0.0, 0.8333, 0.2641], ["H", 0.0, 0.3333, 0.2641], ["Sc", 0.7581, 0.4845, 0.8735], ["O", 0.8376, 0.6894, 0.651], ["O", 0.1535, 0.5308, 0.8176], ["O", 0.3269, 0.1645, 0.6507], ["O", 0.6519, 0.271, 0.7806], ["Sc", 0.2391, 0.5296, 0.7786], ["Si", 0.4531, 0.4887, 0.8824], ["O", 0.0043, 0.5017, 0.964], ["O", 0.0831, 0.106, 0.8982], ["O", 0.485, 0.1006, 0.9095], ["O", 0.7692, 0.7982, 0.9128], ["O", 0.9713, 0.4882, 0.8644], ["Si", 0.089, 0.4539, 0.9413], ["O", 0.3941, 0.5138, 0.9147], ["O", 0.0896, 0.1492, 0.8095], ["O", 0.4759, 0.65, 0.7115], ["Si", 0.5141, 0.3777, 0.7201], ["O", 0.1679, 0.0629, 0.7597], ["O", 0.278, 0.101, 0.8635], ["O", 0.5436, 0.2369, 0.7155], ["O", 0.8948, 0.5632, 0.7217], ["O", 0.8271, 0.8294, 0.7006], ["O", 0.6794, 0.3261, 0.6534], ["O", 0.1407, 0.35, 0.9605], ["O", 0.9049, 0.8264, 0.8022], ["Sc", 0.3526, 0.4932, 0.6826], ["O", 0.1066, 0.789, 0.75], ["O", 0.2046, 0.5895, 0.9209], ["O", 0.8369, 0.1731, 0.964], ["O", 0.874, 0.1947, 0.6524], ["O", 0.0826, 0.4016, 0.6939], ["Sc", 0.3255, 0.9986, 0.9395], ["Si", 0.9559, 0.7829, 0.832], ["Si", 0.0206, 0.2554, 0.673], ["O", 0.9274, 0.0784, 0.7599], ["Sc", 0.7889, 0.9163, 0.7894], ["O", 0.4148, 0.699, 0.7668], ["Si", 0.6587, 0.0362, 0.8242], ["O", 0.0056, 0.9147, 0.8577], ["O", 0.5607, 0.425, 0.894], ["Sc", 0.1396, 0.2178, 0.8511], ["O", 0.4884, 0.0036, 0.6535], ["Sc", 0.7992, 0.9933, 0.72], ["O", 0.5771, 0.475, 0.7501], ["O", 0.3291, 0.1552, 0.9622], ["Sc", 0.9744, 0.134, 0.9334], ["O", 0.8189, 0.6571, 0.9655], ["O", 0.5226, 0.0123, 0.8438], ["Sc", 0.5862, 0.106, 0.7527], ["Sc", 0.7466, 0.6387, 0.7297], ["Sc", 0.0008, 0.3096, 0.7333], ["O", 0.5018, 0.0071, 0.963], ["Sc", 0.668, 0.1602, 0.9333], ["O", 0.7917, 0.2197, 0.7238], ["Si", 0.23, 0.9638, 0.7444], ["O", 0.6303, 0.3335, 0.8399], ["O", 0.6454, 0.9971, 0.7884], ["O", 0.6698, 0.3288, 0.9616], ["O", 0.8089, 0.6653, 0.8499], ["Sc", 0.7529, 0.3711, 0.6944], ["O", 0.09, 0.5262, 0.7501], ["Si", 0.8374, 0.8315, 0.6645], ["Si", 0.9195, 0.3298, 0.8811], ["Si", 0.373, 0.6398, 0.9293], ["O", 0.5506, 0.6437, 0.8666], ["Si", 0.0991, 0.1528, 0.7736], ["O", 0.9871, 0.3376, 0.9159], ["O", 0.3592, 0.6578, 0.9649], ["O", 0.9755, 0.2397, 0.8637], ["O", 0.1743, 0.816, 0.6503], ["O", 0.6964, 0.8385, 0.6516], ["Si", 0.1359, 0.0009, 0.883], ["O", 0.3599, 0.342, 0.7076], ["O", 0.0115, 0.5302, 0.6511], ["O", 0.1505, 0.8273, 0.963], ["O", 0.6922, 0.7923, 0.7518], ["O", 0.9883, 0.9924, 0.9612], ["O", 0.7335, 0.9389, 0.8351], ["O", 0.8464, 0.5879, 0.9121], ["Si", 0.0653, 0.6442, 0.7309], ["O", 0.1473, 0.8988, 0.9079], ["Si", 0.5258, 0.7598, 0.7391], ["O", 0.7774, 0.2103, 0.8252], ["Sc", 0.961, 0.773, 0.934], ["O", 0.295, 0.6463, 0.6525], ["O", 0.5179, 0.502, 0.9644], ["Si", 0.7271, 0.3227, 0.812], ["O", 0.0712, 0.7262, 0.8313], ["O", 0.3795, 0.0018, 0.7601], ["O", 0.6506, 0.4907, 0.6977], ["O", 0.7569, 0.0295, 0.9173], ["O", 0.98, 0.9755, 0.6507], ["Sc", 0.3988, 0.0881, 0.6804], ["Sc", 0.74, 0.8032, 0.8662], ["O", 0.484, 0.5135, 0.6509], ["Si", 0.0279, 0.5554, 0.8296], ["O", 0.2448, 0.9863, 0.709], ["Sc", 0.6573, 0.49, 0.9385], ["O", 0.164, 0.3216, 0.7627], ["O", 0.878, 0.4798, 0.8105], ["O", 0.9831, 0.1416, 0.7002], ["O", 0.754, 0.2839, 0.8909], ["O", 0.6717, 0.8388, 0.9644], ["O", 0.1624, 0.3165, 0.6507], ["Sc", 0.4906, 0.1518, 0.8659], ["O", 0.5069, 0.7922, 0.9175], ["Si", 0.1594, 0.6689, 0.665], ["Si", 0.675, 0.8623, 0.929], ["O", 0.5847, 0.9273, 0.7275], ["O", 0.3228, 0.3844, 0.8611], ["O", 0.1645, 0.6834, 0.7007]]}, "definitions": "The barrier for holes is the channel's valence edge less the insulator's, and that for electrons is the insulator's conduction edge less the channel's. By our own rule, the glass's valence edge passes over one filled level for every 20 anions, which in oxides usually puts it 0.2 to 0.7 eV under the highest, and with nitrogen can put it further. Its conduction edge passes over up to as many empty levels that are spread over fewer than ten atoms.", "run_times": ["r²SCAN and HSE06 on the channel's crystal (8 atoms): 8 s on 16 vCPUs (Intel Xeon).", "melt, quench and vibrations of the glass with PET-MAD, 6 runs (110 atoms): 1,724 to 2,504 s each on 4 vCPUs (AMD EPYC).", "r²SCAN relaxation of the glass in the DFT code, 6 runs (110 atoms): 144 to 370 s each on 16 vCPUs (AMD EPYC, Intel Xeon).", "levels of the glass in the DFT code, once with HSE06 and twice with dielectric-dependent PBE0, 6 runs (110 atoms): 204 to 1,012 s each on 16 vCPUs (AMD EPYC).", "melt and quench of the insulator on the channel with PET-MAD, 10 runs (279 atoms): 654 to 3,065 s each on 16 vCPUs (AMD EPYC, Intel Xeon).", "r²SCAN relaxation of the stack in the DFT code, 10 runs (375 atoms): 153 to 298 s each on 16 vCPUs (AMD EPYC, Intel Xeon)."]}